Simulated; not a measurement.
{"series": "A molecule breaks one of a surface atom's bonds (the etchant: HCl; the proton's relay: none; the surface: Si(111), with one H on each top Si atom; the site: 1; the bond: to *Si (a back bond); the atom's bonds to the solid: 3)", "what_changes": "the atom's end groups", "about": "These values are gathered from the members' own records, and the series may have further members that aren't given here. A pair of members is compared in the methods that have both. The methods disagree on it if two put it in opposite orders, each by more than any stated margin, and it's otherwise too close to tell if one is within that margin. Signs are counted likewise. A percentage is null where the mean size is within the margin. Agreement between methods doesn't show that they're right.", "quantities": [{"quantity": "the barrier from the lowest earlier minimum on the surface to the saddle, in eV", "methods_and_checks": [{"for": ["Cl"], "about": "Plane-wave PAW DFT on slabs in the DFT code, with no zero-point terms. A learned potential proposed the structures, r²SCAN+rVV10 converged them, and any other method is a single point on those. Where 17 saddles from the same search were set against experiments, mostly for small molecules on silicon and metals, r²SCAN+rVV10's energy from the gas was off by 0.38 eV on average (70% of their mean size), and too low in 16. Against seven measured activation energies of eliminations from silanes, halodisilanes and germanes in the gas, r²SCAN+rVV10 with zero-point terms was off by 0.18 eV on average (8%), and missed our mark on the changes between like reactions (0.28 eV off, or about 100% of their mean size). On those molecules ωB97M-V (7%) and CCSD(T) (5%) met our marks. The highest step of one atom's removal didn't predict the measured activation energies of eight whole etches of Si and SiO₂, and missed our mark. Three of those, all by halogens or their atoms, had a stage for which no path to a stable product was found, and the other five were off by 0.8 eV on average (about 80%). RPBE has no dispersion term, so can put a state that dispersion binds, as it does a large adsorbed molecule, far too high. The methods' agreement is therefore also counted without it."}, {"for": ["F", "H"], "about": "Plane-wave PAW DFT on slabs in the DFT code, with no zero-point terms. A learned potential proposed the structures, r²SCAN+rVV10 converged them, and any other method is a single point on those. Where 17 saddles from the same search were set against experiments, mostly for small molecules on silicon and metals, r²SCAN+rVV10's energy from the gas was off by 0.38 eV on average (70% of their mean size), and too low in 16. Against seven measured activation energies of eliminations from silanes, halodisilanes and germanes in the gas, r²SCAN+rVV10 with zero-point terms was off by 0.18 eV on average (8%), and missed our mark on the changes between like reactions (0.28 eV off, or about 100% of their mean size). On those molecules ωB97M-V (7%) and CCSD(T) (5%) met our marks. The highest step of one atom's removal didn't predict the measured activation energies of eight whole etches of Si and SiO₂, and missed our mark. Three of those, all by halogens or their atoms, had a stage for which no path to a stable product was found, and the other five were off by 0.8 eV on average (about 80%). RPBE has no dispersion term, so can put a state that dispersion binds, as it does a large adsorbed molecule, far too high. The methods' agreement is therefore also counted without it. A value “on a cluster” is a hybrid's on the slab, corrected to the named method on a cluster that is cut from it, and so isn't independent of that hybrid's."}], "agreement": {"margin": 0.03, "all methods but CCSD(T) on a cluster and RPBE": {"on_each_pair's_order": {"agree": 0, "disagree": 0, "too_close_to_tell": 1}}, "all methods": {"on_each_pair's_order": {"agree": 0, "disagree": 0, "too_close_to_tell": 1}}, "HSE06-D3(BJ) against r²SCAN+rVV10": {"on_each_pair's_order": {"agree": 0, "disagree": 0, "too_close_to_tell": 1}, "mean_difference": 0.145, "mean_absolute_difference_as_percent_of_the_mean_size": 8.4}, "rev-vdW-DF2 against r²SCAN+rVV10": {"on_each_pair's_order": {"agree": 0, "disagree": 0, "too_close_to_tell": 1}, "mean_difference": -0.08, "mean_absolute_difference_as_percent_of_the_mean_size": 4.6}, "ωB97M-V against r²SCAN+rVV10": {"on_each_pair's_order": {"agree": 0, "disagree": 0, "too_close_to_tell": 1}, "mean_difference": 0.215, "mean_absolute_difference_as_percent_of_the_mean_size": 12.4}, "CCSD(T) on a cluster against r²SCAN+rVV10": {"on_each_pair's_order": {"agree": 0, "disagree": 0, "too_close_to_tell": 1}, "mean_difference": 0.315, "mean_absolute_difference_as_percent_of_the_mean_size": 18.2}, "RPBE against r²SCAN+rVV10": {"on_each_pair's_order": {"agree": 0, "disagree": 0, "too_close_to_tell": 1}, "mean_difference": 0.295, "mean_absolute_difference_as_percent_of_the_mean_size": 17.0}}}, {"quantity": "the largest rise on the whole way from the reactants to the products, any desorption included, in eV", "methods_and_checks": [{"for": ["Cl"], "about": "Plane-wave PAW DFT on slabs in the DFT code, with no zero-point terms. A learned potential proposed the structures, r²SCAN+rVV10 converged them, and any other method is a single point on those. Where 17 saddles from the same search were set against experiments, mostly for small molecules on silicon and metals, r²SCAN+rVV10's energy from the gas was off by 0.38 eV on average (70% of their mean size), and too low in 16. Against seven measured activation energies of eliminations from silanes, halodisilanes and germanes in the gas, r²SCAN+rVV10 with zero-point terms was off by 0.18 eV on average (8%), and missed our mark on the changes between like reactions (0.28 eV off, or about 100% of their mean size). On those molecules ωB97M-V (7%) and CCSD(T) (5%) met our marks. The highest step of one atom's removal didn't predict the measured activation energies of eight whole etches of Si and SiO₂, and missed our mark. Three of those, all by halogens or their atoms, had a stage for which no path to a stable product was found, and the other five were off by 0.8 eV on average (about 80%). RPBE has no dispersion term, so can put a state that dispersion binds, as it does a large adsorbed molecule, far too high. The methods' agreement is therefore also counted without it."}, {"for": ["F", "H"], "about": "Plane-wave PAW DFT on slabs in the DFT code, with no zero-point terms. A learned potential proposed the structures, r²SCAN+rVV10 converged them, and any other method is a single point on those. Where 17 saddles from the same search were set against experiments, mostly for small molecules on silicon and metals, r²SCAN+rVV10's energy from the gas was off by 0.38 eV on average (70% of their mean size), and too low in 16. Against seven measured activation energies of eliminations from silanes, halodisilanes and germanes in the gas, r²SCAN+rVV10 with zero-point terms was off by 0.18 eV on average (8%), and missed our mark on the changes between like reactions (0.28 eV off, or about 100% of their mean size). On those molecules ωB97M-V (7%) and CCSD(T) (5%) met our marks. The highest step of one atom's removal didn't predict the measured activation energies of eight whole etches of Si and SiO₂, and missed our mark. Three of those, all by halogens or their atoms, had a stage for which no path to a stable product was found, and the other five were off by 0.8 eV on average (about 80%). RPBE has no dispersion term, so can put a state that dispersion binds, as it does a large adsorbed molecule, far too high. The methods' agreement is therefore also counted without it. A value “on a cluster” is a hybrid's on the slab, corrected to the named method on a cluster that is cut from it, and so isn't independent of that hybrid's."}], "agreement": {"margin": 0.03, "all methods but CCSD(T) on a cluster and RPBE": {"on_each_pair's_order": {"agree": 0, "disagree": 0, "too_close_to_tell": 1}}, "all methods": {"on_each_pair's_order": {"agree": 0, "disagree": 0, "too_close_to_tell": 1}}, "HSE06-D3(BJ) against r²SCAN+rVV10": {"on_each_pair's_order": {"agree": 0, "disagree": 0, "too_close_to_tell": 1}, "mean_difference": 0.145, "mean_absolute_difference_as_percent_of_the_mean_size": 8.4}, "rev-vdW-DF2 against r²SCAN+rVV10": {"on_each_pair's_order": {"agree": 0, "disagree": 0, "too_close_to_tell": 1}, "mean_difference": -0.08, "mean_absolute_difference_as_percent_of_the_mean_size": 4.6}, "ωB97M-V against r²SCAN+rVV10": {"on_each_pair's_order": {"agree": 0, "disagree": 0, "too_close_to_tell": 1}, "mean_difference": 0.215, "mean_absolute_difference_as_percent_of_the_mean_size": 12.4}, "CCSD(T) on a cluster against r²SCAN+rVV10": {"on_each_pair's_order": {"agree": 0, "disagree": 0, "too_close_to_tell": 1}, "mean_difference": 0.315, "mean_absolute_difference_as_percent_of_the_mean_size": 18.2}, "RPBE against r²SCAN+rVV10": {"on_each_pair's_order": {"agree": 0, "disagree": 0, "too_close_to_tell": 1}, "mean_difference": 0.315, "mean_absolute_difference_as_percent_of_the_mean_size": 18.2}}}, {"quantity": "the saddle's energy from the gas, in eV", "methods_and_checks": [{"for": ["Cl"], "about": "Plane-wave PAW DFT on slabs in the DFT code, with no zero-point terms. A learned potential proposed the structures, r²SCAN+rVV10 converged them, and any other method is a single point on those. Where 17 saddles from the same search were set against experiments, mostly for small molecules on silicon and metals, r²SCAN+rVV10's energy from the gas was off by 0.38 eV on average (70% of their mean size), and too low in 16. Against seven measured activation energies of eliminations from silanes, halodisilanes and germanes in the gas, r²SCAN+rVV10 with zero-point terms was off by 0.18 eV on average (8%), and missed our mark on the changes between like reactions (0.28 eV off, or about 100% of their mean size). On those molecules ωB97M-V (7%) and CCSD(T) (5%) met our marks. The highest step of one atom's removal didn't predict the measured activation energies of eight whole etches of Si and SiO₂, and missed our mark. Three of those, all by halogens or their atoms, had a stage for which no path to a stable product was found, and the other five were off by 0.8 eV on average (about 80%). RPBE has no dispersion term, so can put a state that dispersion binds, as it does a large adsorbed molecule, far too high. The methods' agreement is therefore also counted without it."}, {"for": ["F", "H"], "about": "Plane-wave PAW DFT on slabs in the DFT code, with no zero-point terms. A learned potential proposed the structures, r²SCAN+rVV10 converged them, and any other method is a single point on those. Where 17 saddles from the same search were set against experiments, mostly for small molecules on silicon and metals, r²SCAN+rVV10's energy from the gas was off by 0.38 eV on average (70% of their mean size), and too low in 16. Against seven measured activation energies of eliminations from silanes, halodisilanes and germanes in the gas, r²SCAN+rVV10 with zero-point terms was off by 0.18 eV on average (8%), and missed our mark on the changes between like reactions (0.28 eV off, or about 100% of their mean size). On those molecules ωB97M-V (7%) and CCSD(T) (5%) met our marks. The highest step of one atom's removal didn't predict the measured activation energies of eight whole etches of Si and SiO₂, and missed our mark. Three of those, all by halogens or their atoms, had a stage for which no path to a stable product was found, and the other five were off by 0.8 eV on average (about 80%). RPBE has no dispersion term, so can put a state that dispersion binds, as it does a large adsorbed molecule, far too high. The methods' agreement is therefore also counted without it. A value “on a cluster” is a hybrid's on the slab, corrected to the named method on a cluster that is cut from it, and so isn't independent of that hybrid's."}], "agreement": {"margin": 0.03, "all methods but CCSD(T) on a cluster and RPBE": {"on_each_pair's_order": {"agree": 0, "disagree": 0, "too_close_to_tell": 1}}, "all methods": {"on_each_pair's_order": {"agree": 0, "disagree": 0, "too_close_to_tell": 1}}, "HSE06-D3(BJ) against r²SCAN+rVV10": {"on_each_pair's_order": {"agree": 0, "disagree": 0, "too_close_to_tell": 1}, "mean_difference": 0.095, "mean_absolute_difference_as_percent_of_the_mean_size": 6.0}, "rev-vdW-DF2 against r²SCAN+rVV10": {"on_each_pair's_order": {"agree": 0, "disagree": 0, "too_close_to_tell": 1}, "mean_difference": -0.095, "mean_absolute_difference_as_percent_of_the_mean_size": 6.0}, "ωB97M-V against r²SCAN+rVV10": {"on_each_pair's_order": {"agree": 0, "disagree": 0, "too_close_to_tell": 1}, "mean_difference": 0.21, "mean_absolute_difference_as_percent_of_the_mean_size": 13.3}, "CCSD(T) on a cluster against r²SCAN+rVV10": {"on_each_pair's_order": {"agree": 0, "disagree": 0, "too_close_to_tell": 1}, "mean_difference": 0.31, "mean_absolute_difference_as_percent_of_the_mean_size": 19.7}, "RPBE against r²SCAN+rVV10": {"on_each_pair's_order": {"agree": 0, "disagree": 0, "too_close_to_tell": 1}, "mean_difference": 0.46, "mean_absolute_difference_as_percent_of_the_mean_size": 29.2}}}, {"quantity": "the adsorption energy, in eV", "methods_and_checks": [{"for": ["Cl"], "about": "Plane-wave PAW DFT on slabs in the DFT code, with no zero-point terms. A learned potential proposed the structures, r²SCAN+rVV10 converged them, and any other method is a single point on those. Where 17 saddles from the same search were set against experiments, mostly for small molecules on silicon and metals, r²SCAN+rVV10's energy from the gas was off by 0.38 eV on average (70% of their mean size), and too low in 16. Against seven measured activation energies of eliminations from silanes, halodisilanes and germanes in the gas, r²SCAN+rVV10 with zero-point terms was off by 0.18 eV on average (8%), and missed our mark on the changes between like reactions (0.28 eV off, or about 100% of their mean size). On those molecules ωB97M-V (7%) and CCSD(T) (5%) met our marks. The highest step of one atom's removal didn't predict the measured activation energies of eight whole etches of Si and SiO₂, and missed our mark. Three of those, all by halogens or their atoms, had a stage for which no path to a stable product was found, and the other five were off by 0.8 eV on average (about 80%). RPBE has no dispersion term, so can put a state that dispersion binds, as it does a large adsorbed molecule, far too high. The methods' agreement is therefore also counted without it."}, {"for": ["F", "H"], "about": "Plane-wave PAW DFT on slabs in the DFT code, with no zero-point terms. A learned potential proposed the structures, r²SCAN+rVV10 converged them, and any other method is a single point on those. Where 17 saddles from the same search were set against experiments, mostly for small molecules on silicon and metals, r²SCAN+rVV10's energy from the gas was off by 0.38 eV on average (70% of their mean size), and too low in 16. Against seven measured activation energies of eliminations from silanes, halodisilanes and germanes in the gas, r²SCAN+rVV10 with zero-point terms was off by 0.18 eV on average (8%), and missed our mark on the changes between like reactions (0.28 eV off, or about 100% of their mean size). On those molecules ωB97M-V (7%) and CCSD(T) (5%) met our marks. The highest step of one atom's removal didn't predict the measured activation energies of eight whole etches of Si and SiO₂, and missed our mark. Three of those, all by halogens or their atoms, had a stage for which no path to a stable product was found, and the other five were off by 0.8 eV on average (about 80%). RPBE has no dispersion term, so can put a state that dispersion binds, as it does a large adsorbed molecule, far too high. The methods' agreement is therefore also counted without it. A value “on a cluster” is a hybrid's on the slab, corrected to the named method on a cluster that is cut from it, and so isn't independent of that hybrid's."}], "agreement": {"margin": 0.03, "all methods but RPBE and CCSD(T) on a cluster": {"on_each_pair's_order": {"agree": 2, "disagree": 0, "too_close_to_tell": 1}}, "all methods": {"on_each_pair's_order": {"agree": 1, "disagree": 0, "too_close_to_tell": 2}}, "HSE06-D3(BJ) against r²SCAN+rVV10": {"on_each_pair's_order": {"agree": 2, "disagree": 0, "too_close_to_tell": 1}, "mean_difference": -0.0433, "mean_absolute_difference_as_percent_of_the_mean_size": 25.5}, "rev-vdW-DF2 against r²SCAN+rVV10": {"on_each_pair's_order": {"agree": 2, "disagree": 0, "too_close_to_tell": 1}, "mean_difference": -0.00333, "mean_absolute_difference_as_percent_of_the_mean_size": 2.0}, "ωB97M-V against r²SCAN+rVV10": {"on_each_pair's_order": {"agree": 2, "disagree": 0, "too_close_to_tell": 1}, "mean_difference": 0.0, "mean_absolute_difference_as_percent_of_the_mean_size": 0.0}, "RPBE against r²SCAN+rVV10": {"on_each_pair's_order": {"agree": 1, "disagree": 0, "too_close_to_tell": 2}, "mean_difference": 0.177, "mean_absolute_difference_as_percent_of_the_mean_size": 103.9}, "CCSD(T) on a cluster against r²SCAN+rVV10": {"on_each_pair's_order": {"agree": 1, "disagree": 0}, "mean_difference": 0.0, "mean_absolute_difference_as_percent_of_the_mean_size": 0.0}}}, {"quantity": "the reaction energy, in eV"}]}